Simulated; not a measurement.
{"formula": "La3MgO", "space_group": "Cmmm", "property": "electric field gradients and quadrupole couplings", "method": {"name": "r²SCAN+rVV10", "program": "dft", "known_error": "In our tests on 74 crystals, 83 quadrupole couplings of various elements lay typically 10% from the measured ones, and within 25% four times in five, though small ones can be far off."}, "notes": ["The gradients are for atoms at rest. Vzz is the tensor's principal value of largest size. A coupling is the size of eQVzz/h, for the isotope's tabulated quadrupole moment Q (Stone, IAEA, INDC(NDS)-0833, 2021). A site's number counts its element's sites in the structure's order."], "caution": "Some of these results are doubtful; see the notes after them.", "structure": {"cell": {"a": 7.272, "b": 14.536, "c": 5.1}, "sites": [["La", "4e", 0.25, 0.25, 0], ["La", "4g", 0.2409, 0, 0], ["La", "4j", 0, 0.128, 0.5], ["Mg", "4j", 0, 0.3794, 0.5], ["O", "4i", 0, 0.1306, 0]], "relaxed_in": "r²SCAN+rVV10", "starting_structure": "a calculated one from the Alexandria database"}, "values": {"sites": {"La1": {"Vzz_1e21_V_per_m2": -14.9, "asymmetry": 0.32, "Vzz_axis": "towards a neighbouring O", "isotope": "139La", "quadrupole_coupling_size_MHz": 74.0, "highest_NQR_line_MHz": 15.7}, "La2": {"Vzz_1e21_V_per_m2": 6.66, "asymmetry": 0.78, "Vzz_axis": "along c", "isotope": "139La", "quadrupole_coupling_size_MHz": 33.2, "highest_NQR_line_MHz": 6.64}, "La3": {"Vzz_1e21_V_per_m2": -15.3, "asymmetry": 0.42, "Vzz_axis": "along c (towards a neighbouring O)", "isotope": "139La", "quadrupole_coupling_size_MHz": 76.4, "highest_NQR_line_MHz": 16.1}, "Mg": {"Vzz_1e21_V_per_m2": 0.81, "asymmetry": 0.43, "isotope": "25Mg", "quadrupole_coupling_size_MHz": 3.89, "highest_NQR_line_MHz": 1.13}, "O": {"Vzz_1e21_V_per_m2": -0.51, "asymmetry": 0.02, "isotope": "17O", "quadrupole_coupling_size_MHz": 0.314, "highest_NQR_line_MHz": 0.094}}}, "ground_state": {"method": "r²SCAN+rVV10", "program": "dft", "energy_above_hull_meV_per_atom": 52, "magnetic_order": "none"}, "notes_on_the_results": {"notes": ["At Mg and O, a coarser mesh of k-points may change the gradient by up to a quarter, or by 0.04 × 10²¹ V/m² where it is small.", "The remaining notes are on the crystal's structure and ground state.", "The crystal lies 52 meV per atom above another structure of this formula, one from Alexandria in space group Pm-3m."]}, "run_times": {"this_property": ["r²SCAN+rVV10 single point with electric field gradients, 2 runs (10 atoms): 18 s (800 k-points) and 25 s (1,408 k-points) on 16 vCPUs (AMD EPYC)."]}}